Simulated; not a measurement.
{"material": "amorphous Ti₅₁Nb₃₉Si₁₀ oxide", "family": "optical oxide films and glasses", "design": {"base": "Ti", "second": "Si", "second_percent": 10, "third": "Nb", "third_percent": 39, "fourth": null, "fourth_percent": 0}, "nominal_atomic_percent": {"Nb": 12.21, "O": 68.7, "Si": 3.13, "Ti": 15.96}, "method": "One cell of this glass, which learned potentials quenched from the melt and DFT then relaxed. One cell's values scatter about the glass's. Springs kept the hot anions from pairing. So fast a quench leaves more disorder than a real glass has, and the composition may really crystallise or unmix. VASP then calculated the cells in r²SCAN+rVV10 at one k-point, without spin. A cell counts as relaxed if no force is over 0.15 eV/Å. A learned potential proposes how the ions follow a strain or a field, and directions in which it slides are pinned. That can leave one cell's modulus a fifth too high. The moduli are Voigt's averages, an upper bound. Neighbours are counted within 1.32 times the cation's usual distance to its three nearest anions, and their means are over the cations. The mean bond length averages each kind of bond's median. The formation energy is from the elements' crystals and molecules, whose runs had their own cutoff and k-meshes, with no correction. The electrons' responses are plain r²SCAN's. The spectrum is of independent electrons on a finer mesh, with the empty bands raised by HSE06's shift. Tauc's line is fitted where α is 30,000 to 200,000 per cm, and no gap is given where it ends well below the cells' lowest transitions. The index is at 633 nm, from ε∞ in a finite field, with that spectrum's dispersion.", "check_against_measurements": {"summary": "Against measurements on dense films and bulk glasses of oxides and oxynitrides, this method's mean error, and its root-mean-square error in a change, were: density 1% low and 5% (45 cases); Young's modulus 18% low and 21% (29 cases); index 1% high and 3% (34 cases); dielectric constant κ 3% low and 37% (76 cases); Tauc gap 13% low and 23% (31 cases, and 1 with no value). Over amorphous materials of all sorts, they were 1% high and 2% for 50 bond lengths, and 1% high and 13% for 53 coordination numbers. No formation energy or thermal conductivity was compared.", "properties": {"density": {"bar": "met", "least_change_taken_as_resolved": "12%"}, "Young's modulus": {"bar": "missed, with an error in a change of 21% (23% among films), against a bar of 11% and 64% for predicting no change", "least_change_taken_as_resolved": "26%"}, "refractive index": {"bar": "missed, with an error in a change of 4.1% among films, against a bar of 3.5% and 19% for predicting no change", "least_change_taken_as_resolved": "7%"}, "dielectric constant κ": {"bar": "missed, with an error in a change of 37% (45% among films), against a bar of 15% and 90% for predicting no change", "least_change_taken_as_resolved": "57%"}, "Tauc gap": {"bar": "missed, with an error in a change of 23%, against a bar of 9% and 39% for predicting no change", "least_change_taken_as_resolved": "26%"}, "mean bond length": {"bar": "missed, with an error in a change of 2.7% among films, against a bar of 2% and 22% for predicting no change", "least_change_taken_as_resolved": "4%"}, "mean coordination number": {"bar": "missed, with an error in a change of 13% (15% among films), against a bar of 10% and 69% for predicting no change", "least_change_taken_as_resolved": "17%"}}}, "atoms_in_the_cell": {"Nb": 12, "O": 68, "Si": 3, "Ti": 16}, "density_g_per_cm3": 4.142, "youngs_modulus_gpa": 95.569, "mean_coordination": 5.452, "mean_bond_length_angstrom": 1.921, "formation_energy_ev_per_atom": -3.058, "bulk_modulus_gpa": 68.054, "shear_modulus_gpa": 37.746, "failures": [], "structure_from_the_learned_potential": {"cubic_cell_side_angstrom": 10.778, "positions_angstrom": {"Nb": [[9.204, 1.881, 8.37], [1.43, 2.687, 9.35], [6.724, 6.961, 3.841], [8.166, 9.575, 9.368], [9.131, 8.882, 3.189], [0.924, 5.735, 10.324], [5.954, 8.777, 6.838], [2.383, 1.456, 6.019], [6.858, 4.211, 8.654], [4.763, 2.146, 0.103], [4.451, 6.906, 8.992], [0.78, 10.478, 10.408]], "O": [[2.994, 7.118, 2.691], [1.703, 4.63, 8.772], [7.574, 2.601, 7.812], [8.751, 3.357, 9.856], [9.096, 6.064, 6.725], [7.606, 7.853, 2.28], [2.771, 5.499, 0.425], [4.457, 8.919, 8.346], [4.958, 3.414, 4.267], [6.47, 1.811, 1.523], [10.07, 5.649, 0.49], [1.68, 2.335, 2.865], [9.112, 9.77, 4.812], [0.058, 8.66, 6.671], [9.388, 1.991, 1.297], [0.125, 8.702, 2.751], [9.486, 10.673, 8.007], [5.529, 6.302, 2.013], [4.72, 3.617, 1.793], [3.632, 4.933, 6.425], [9.872, 4.124, 4.845], [8.605, 8.055, 8.356], [2.19, 0.921, 9.638], [4.736, 7.537, 10.704], [5.463, 8.409, 3.261], [1.589, 3.336, 5.369], [0.62, 3.723, 10.721], [8.02, 5.665, 9.039], [2.639, 6.909, 8.493], [9.94, 9.558, 10.35], [10.682, 2.938, 7.944], [0.665, 0.62, 1.355], [3.041, 9.611, 3.188], [4.648, 0.576, 9.893], [3.392, 0.328, 7.155], [6.283, 4.468, 6.857], [10.671, 1.343, 9.763], [10.229, 1.413, 3.673], [7.768, 4.255, 1.671], [2.81, 4.511, 3.151], [5.179, 5.198, 9.157], [8.933, 7.031, 4.095], [8.02, 0.697, 9.99], [7.539, 2.447, 3.891], [6.828, 5.074, 4.124], [7.11, 8.84, 10.661], [7.02, 8.014, 5.422], [0.913, 5.958, 6.388], [10.601, 3.618, 2.32], [2.573, 7.991, 5.725], [1.738, 9.436, 8.978], [5.036, 9.8, 1.324], [4.752, 9.384, 5.555], [8.447, 10.288, 2.123], [6.927, 10.0, 7.841], [3.767, 1.187, 1.804], [9.248, 1.469, 6.239], [2.483, 2.664, 7.571], [10.667, 6.557, 8.847], [4.889, 6.567, 4.763], [6.077, 3.034, 9.941], [0.616, 5.913, 3.818], [1.18, 7.436, 0.512], [3.469, 1.413, 4.554], [5.796, 7.064, 7.587], [0.918, 0.351, 5.868], [2.456, 9.698, 0.813], [3.259, 2.986, 10.299]], "Si": [[9.144, 6.545, 8.255], [3.609, 10.346, 1.832], [0.126, 1.898, 2.248]], "Ti": [[5.212, 4.802, 5.438], [1.508, 7.613, 7.081], [3.495, 2.661, 3.11], [9.325, 3.96, 0.716], [10.113, 10.292, 6.296], [3.877, 8.262, 4.349], [10.017, 5.926, 5.154], [9.143, 2.395, 4.714], [1.761, 8.249, 1.963], [2.016, 4.458, 6.893], [3.801, 5.518, 1.858], [3.397, 10.37, 8.79], [5.88, 8.184, 1.278], [7.96, 0.921, 1.056], [0.987, 4.192, 3.686], [6.558, 3.534, 2.807]]}}, "structure_relaxed_by_dft": {"cubic_cell_side_angstrom": 10.696, "positions_angstrom": {"Nb": [[9.064, 1.817, 8.283], [1.351, 2.623, 9.257], [6.758, 6.898, 3.877], [8.075, 9.467, 9.321], [9.086, 8.84, 3.13], [0.957, 5.729, 10.183], [5.965, 8.658, 6.871], [2.377, 1.439, 5.961], [6.839, 4.158, 8.637], [4.688, 2.112, 0.089], [4.379, 6.783, 9.006], [0.752, 10.35, 10.338]], "O": [[3.027, 7.07, 2.685], [1.574, 4.564, 8.663], [7.428, 2.508, 7.738], [8.658, 3.325, 9.714], [9.003, 5.928, 6.681], [7.594, 7.754, 2.265], [2.67, 5.417, 0.445], [4.395, 8.768, 8.362], [4.972, 3.385, 4.215], [6.357, 1.806, 1.576], [9.999, 5.664, 0.417], [1.669, 2.454, 2.66], [8.972, 9.784, 4.707], [10.635, 8.504, 6.469], [9.318, 2.011, 1.246], [0.178, 8.706, 2.737], [9.393, 10.539, 7.931], [5.553, 6.193, 2.101], [4.659, 3.613, 1.732], [3.657, 4.9, 6.454], [9.923, 4.169, 4.85], [8.38, 8.01, 8.131], [2.131, 0.812, 9.508], [4.632, 7.349, 0.065], [5.468, 8.342, 3.292], [1.641, 3.312, 5.276], [0.592, 3.667, 10.641], [7.96, 5.654, 9.045], [2.54, 6.774, 8.603], [9.849, 9.385, 10.237], [10.57, 2.847, 7.842], [0.622, 0.587, 1.327], [3.041, 9.528, 3.172], [4.595, 0.529, 9.813], [3.481, 0.344, 7.054], [6.321, 4.466, 6.817], [10.547, 1.273, 9.694], [10.231, 1.461, 3.651], [7.67, 4.275, 1.578], [2.86, 4.536, 3.18], [5.14, 5.082, 9.146], [8.935, 7.054, 4.096], [7.919, 0.667, 9.921], [7.585, 2.474, 3.791], [6.864, 5.027, 4.141], [7.031, 8.653, 10.572], [7.036, 7.921, 5.466], [0.957, 5.964, 6.364], [10.426, 3.681, 2.307], [2.579, 8.02, 5.854], [1.669, 9.289, 8.658], [5.04, 9.71, 1.317], [4.783, 9.29, 5.572], [8.358, 10.217, 2.027], [6.794, 9.991, 7.862], [3.733, 1.176, 1.778], [9.14, 1.443, 6.165], [2.446, 2.631, 7.505], [10.563, 6.648, 8.733], [4.888, 6.523, 4.795], [6.063, 2.952, 9.905], [0.666, 5.958, 3.725], [1.172, 7.467, 0.445], [3.406, 1.383, 4.444], [5.714, 6.941, 7.591], [0.917, 0.326, 5.886], [2.47, 9.62, 0.766], [3.181, 2.924, 10.167]], "Si": [[9.027, 6.528, 8.175], [3.611, 10.254, 1.814], [0.109, 1.938, 2.175]], "Ti": [[5.208, 4.762, 5.441], [1.468, 7.765, 7.22], [3.476, 2.675, 3.076], [9.24, 4.003, 0.669], [9.988, 10.196, 6.211], [3.879, 8.2, 4.401], [10.061, 5.987, 5.203], [9.141, 2.45, 4.685], [1.773, 8.165, 1.941], [1.998, 4.458, 6.808], [3.808, 5.49, 1.842], [3.393, 10.272, 8.66], [5.849, 8.069, 1.331], [7.858, 0.961, 1.056], [0.97, 4.235, 3.612], [6.509, 3.53, 2.771]]}}, "run_times": ["melt and quench on the learned potential PET-MAD-S 1.6 (with VASP's single points, to correct its pressure), 6 runs (96 to 99 atoms): 4,321 to 8,612 s each on 4 vCPUs (AMD EPYC, Intel Xeon).", "r²SCAN+rVV10 relaxation in VASP, 6 runs (96 to 99 atoms): 381 to 1,239 s each on 16 vCPUs (AMD EPYC, Intel Xeon).", "r²SCAN response to a field in VASP, 4 runs (96 to 99 atoms): 1,202 to 3,425 s each on 16 vCPUs (AMD EPYC, Intel Xeon).", "r²SCAN+rVV10 force constants in VASP, 4 runs (96 to 99 atoms): 835 to 1,593 s each on 16 vCPUs (AMD EPYC, Intel Xeon).", "r²SCAN+rVV10 elastic constants in VASP, 6 runs (96 to 99 atoms): 933 to 2,121 s each on 16 vCPUs (AMD EPYC, Intel Xeon).", "HSE06 levels in VASP, 4 runs (96 to 99 atoms): 212 to 252 s each on 16 vCPUs (AMD EPYC, Intel Xeon).", "r²SCAN optical spectrum in VASP, 4 runs (96 to 99 atoms): 545 to 1,225 s each on 16 vCPUs (AMD EPYC, Intel Xeon).", "r²SCAN response to a field in VASP (again, by damped steps, as the Born charges had missed their sum rule) (99 atoms): 2,941 s on 16 vCPUs (Intel Xeon)."]}